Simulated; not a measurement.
{"material": "amorphous Y₀.₈Sc₀.₂O₁.₀₉N₀.₂₇ on GaN", "family": "amorphous insulators on GaN and silicon carbide", "design": {"channel": "GaN", "host": "Y", "guest": "Sc", "share": 0.2, "nitrogen": 0.2}, "what": "one periodic stack of amorphous Y₀.₈Sc₀.₂O₁.₀₉N₀.₂₇ and GaN(0001), with two interfaces", "formula": "Ga120Sc9Y36H18N133O57", "method": "Quenched from the melt with the learned potential PET-MAD, and partly relaxed in r²SCAN with the channel's inner planes held. The barriers use this stack's line-up, HSE06 edges for the channel, and dielectric-dependent PBE0 edges for the vibrating glass. The channel is two mirrored halves, whose backs are capped with hydrogen and face each other across a gap.", "check_against_measurements": {"summary": "Barriers for holes were compared with 18 photoemission values from three groups, mostly of simple oxides on GaN. A change of insulator within one group's values was 0.63 eV off, against 1.03 eV for predicting no change, but among the metal oxides alone it was hardly better than predicting no change. Barriers for electrons failed the same check (1.6 eV off, no better than no change), and oxynitrides, the interface's own dipole and the other properties are unchecked.", "properties": {"barrier for holes": {"bar": "missed, with an error in a change of 0.63 eV, where 0.5 was allowed and predicting no change gives 1.03", "least_change_taken_as_resolved": "0.65 eV"}}, "failed": {"barrier for electrons": "an error in a change of 1.63 eV, against a bar of 0.50 and 1.60 for predicting no change"}}, "known_limit": "Against 12 measured cases on GaN and SiC, ten of this method's conduction edges were within about 0.8 eV, as often high as low. MgO's was about 3 eV too low, and that of an oxide of Al and Ti 1.5 eV too high. So a change in the barrier for electrons between insulators was no better than predicting none.", "caveats": ["By our own rule, a cell is partly crystallised if its cations' strongest Bragg peak is over half a perfect crystal's. Glassy ones have 0.15 to 0.4 of it, and some lie between.", "The hybrid's gaps of these glasses can miss those of real films by about 2 eV either way. Silica's is 9.9 eV against a measured 8.9 (Afanas'ev and Stesmans, 2000), and MgO's barriers on GaN are 2.3 eV for holes and 0.1 for electrons, against a measured 1.2 and 2.8 (Supardan and colleagues, 2019)."], "quench_ps": 13.8, "partly_crystallised": false, "strongest_bragg_peak_of_the_cations": 0.327, "barriers_ev": {"electrons": 1.874, "holes": -1.031}, "r2scan_gap_at_one_k_point_ev": 0.639, "largest_force_left_ev_angstrom": 0.077, "structure_from_learned_potential": {"lattice_angstrom": [[9.567, 5.524, 0.0], [-9.567, 5.524, 0.0], [0.0, 0.0, 47.999]], "sites_fractional": [["Ga", 0.0038, 0.5023, 0.5765], ["Ga", 0.1623, 0.8223, 0.589], ["Ga", 0.0077, 0.0019, 0.5855], ["Ga", 0.1733, 0.3387, 0.5848], ["Ga", 0.3423, 0.6699, 0.5844], ["Ga", 0.3347, 0.1651, 0.5776], ["Ga", 0.5013, 0.4965, 0.5847], ["Ga", 0.6686, 0.8329, 0.5774], ["Ga", 0.5038, 0.0029, 0.5857], ["Ga", 0.6735, 0.3387, 0.5864], ["Ga", 0.8358, 0.6754, 0.586], ["Ga", 0.8401, 0.1636, 0.5855], ["N", 0.1739, 0.6671, 0.5705], ["N", 0.3307, 0.9938, 0.5726], ["N", 0.1702, 0.171, 0.5704], ["N", 0.3387, 0.5021, 0.5706], ["N", 0.5049, 0.8398, 0.5701], ["N", 0.5054, 0.331, 0.5708], ["N", 0.6658, 0.6641, 0.5704], ["N", 0.8391, 0.9985, 0.5708], ["N", 0.6735, 0.1706, 0.5726], ["N", 0.8367, 0.5067, 0.5717], ["N", 0.0053, 0.8345, 0.5717], ["N", 0.0025, 0.3326, 0.571], ["Ga", 0.1695, 0.6692, 0.5297], ["Ga", 0.3324, 0.9968, 0.5306], ["Ga", 0.1656, 0.167, 0.5296], ["Ga", 0.334, 0.5004, 0.5304], ["Ga", 0.4993, 0.8341, 0.5294], ["Ga", 0.502, 0.3344, 0.5297], ["Ga", 0.6667, 0.665, 0.5296], ["Ga", 0.8356, 0.0011, 0.5297], ["Ga", 0.6675, 0.1673, 0.5314], ["Ga", 0.8317, 0.5009, 0.53], ["Ga", 0.0012, 0.8334, 0.5313], ["Ga", 0.0003, 0.3315, 0.5296], ["N", 0.0, 0.5, 0.5171], ["N", 0.1667, 0.8333, 0.5171], ["N", 0.0, 0.0, 0.5171], ["N", 0.1667, 0.3333, 0.5171], ["N", 0.3333, 0.6667, 0.5171], ["N", 0.3333, 0.1667, 0.5171], ["N", 0.5, 0.5, 0.5171], ["N", 0.6667, 0.8333, 0.5171], ["N", 0.5, 0.0, 0.5171], ["N", 0.6667, 0.3333, 0.5171], ["N", 0.8333, 0.6667, 0.5171], ["N", 0.8333, 0.1667, 0.5171], ["Ga", 0.0, 0.5, 0.4763], ["Ga", 0.1667, 0.8333, 0.4763], ["Ga", 0.0, 0.0, 0.4763], ["Ga", 0.1667, 0.3333, 0.4763], ["Ga", 0.3333, 0.6667, 0.4763], ["Ga", 0.3333, 0.1667, 0.4763], ["Ga", 0.5, 0.5, 0.4763], ["Ga", 0.6667, 0.8333, 0.4763], ["Ga", 0.5, 0.0, 0.4763], ["Ga", 0.6667, 0.3333, 0.4763], ["Ga", 0.8333, 0.6667, 0.4763], ["Ga", 0.8333, 0.1667, 0.4763], ["N", 0.1667, 0.6667, 0.463], ["N", 0.3333, 1.0, 0.463], ["N", 0.1667, 0.1667, 0.463], ["N", 0.3333, 0.5, 0.463], ["N", 0.5, 0.8333, 0.463], ["N", 0.5, 0.3333, 0.463], ["N", 0.6667, 0.6667, 0.463], ["N", 0.8333, 1.0, 0.463], ["N", 0.6667, 0.1667, 0.463], ["N", 0.8333, 0.5, 0.463], ["N", 0.0, 0.8333, 0.463], ["N", 1.0, 0.3333, 0.463], ["Ga", 0.1667, 0.6667, 0.4222], ["Ga", 0.3333, 1.0, 0.4222], ["Ga", 0.1667, 0.1667, 0.4222], ["Ga", 0.3333, 0.5, 0.4222], ["Ga", 0.5, 0.8333, 0.4222], ["Ga", 0.5, 0.3333, 0.4222], ["Ga", 0.6667, 0.6667, 0.4222], ["Ga", 0.8333, 1.0, 0.4222], ["Ga", 0.6667, 0.1667, 0.4222], ["Ga", 0.8333, 0.5, 0.4222], ["Ga", 0.0, 0.8333, 0.4222], ["Ga", 1.0, 0.3333, 0.4222], ["N", 0.0, 0.5, 0.4089], ["N", 0.1667, 0.8333, 0.4089], ["N", 0.0, 0.0, 0.4089], ["N", 0.1667, 0.3333, 0.4089], ["N", 0.3333, 0.6667, 0.4089], ["N", 0.3333, 0.1667, 0.4089], ["N", 0.5, 0.5, 0.4089], ["N", 0.6667, 0.8333, 0.4089], ["N", 0.5, 0.0, 0.4089], ["N", 0.6667, 0.3333, 0.4089], ["N", 0.8333, 0.6667, 0.4089], ["N", 0.8333, 0.1667, 0.4089], ["Ga", 0.0, 0.5, 0.3681], ["Ga", 0.1667, 0.8333, 0.3681], ["Ga", 0.0, 0.0, 0.3681], ["Ga", 0.1667, 0.3333, 0.3681], ["Ga", 0.3333, 0.6667, 0.3681], ["Ga", 0.3333, 0.1667, 0.3681], ["Ga", 0.5, 0.5, 0.3681], ["Ga", 0.6667, 0.8333, 0.3681], ["Ga", 0.5, 0.0, 0.3681], ["Ga", 0.6667, 0.3333, 0.3681], ["Ga", 0.8333, 0.6667, 0.3681], ["Ga", 0.8333, 0.1667, 0.3681], ["N", 0.1667, 0.6667, 0.3548], ["N", 0.3333, 1.0, 0.3548], ["N", 0.1667, 0.1667, 0.3548], ["N", 0.3333, 0.5, 0.3548], ["N", 0.5, 0.8333, 0.3548], ["N", 0.5, 0.3333, 0.3548], ["N", 0.6667, 0.6667, 0.3548], ["N", 0.8333, 1.0, 0.3548], ["N", 0.6667, 0.1667, 0.3548], ["N", 0.8333, 0.5, 0.3548], ["N", 0.0, 0.8333, 0.3548], ["N", 1.0, 0.3333, 0.3548], ["H", 0.3333, 1.0, 0.3335], ["H", 0.1667, 0.1667, 0.3335], ["H", 0.3333, 0.5, 0.3335], ["H", 0.5, 0.8333, 0.3335], ["H", 0.6667, 0.6667, 0.3335], ["H", 0.6667, 0.1667, 0.3335], ["H", 0.8333, 0.5, 0.3335], ["H", 0.0, 0.8333, 0.3335], ["H", 1.0, 0.3333, 0.3335], ["Ga", 0.0049, 0.5076, 0.9958], ["Ga", 0.1647, 0.846, 0.0002], ["Ga", 0.0161, 0.9977, 0.0008], ["Ga", 0.1674, 0.34, 0.0081], ["Ga", 0.3423, 0.6776, 0.997], ["Ga", 0.3132, 0.1437, 1.0], ["Ga", 0.4946, 0.4941, 0.9995], ["Ga", 0.6741, 0.8385, 0.9986], ["Ga", 0.4957, 0.0052, 0.0002], ["Ga", 0.6719, 0.3336, 0.9994], ["Ga", 0.8336, 0.6736, 0.001], ["Ga", 0.8378, 0.166, 0.0002], ["N", 0.1711, 0.6755, 0.0109], ["N", 0.3338, 0.9981, 0.0161], ["N", 0.1674, 0.1729, 0.0147], ["N", 0.3353, 0.506, 0.0137], ["N", 0.5082, 0.8428, 0.0125], ["N", 0.4918, 0.3209, 0.0106], ["N", 0.6608, 0.6643, 0.0126], ["N", 0.8453, 0.001, 0.0124], ["N", 0.67, 0.1674, 0.0129], ["N", 0.8351, 0.5036, 0.0122], ["N", 0.9975, 0.8302, 0.0163], ["N", 0.9994, 0.3386, 0.0133], ["Ga", 0.1674, 0.668, 0.0526], ["Ga", 0.3337, 0.9992, 0.0555], ["Ga", 0.1668, 0.1659, 0.0557], ["Ga", 0.3359, 0.5034, 0.0548], ["Ga", 0.5012, 0.8347, 0.0533], ["Ga", 0.4989, 0.331, 0.0531], ["Ga", 0.6663, 0.667, 0.0537], ["Ga", 0.8347, 0.9995, 0.0536], ["Ga", 0.6664, 0.1664, 0.0539], ["Ga", 0.8343, 0.5008, 0.0533], ["Ga", 0.9998, 0.8324, 0.0557], ["Ga", 0.9977, 0.3344, 0.0547], ["N", 0.0, 0.5, 0.0674], ["N", 0.1667, 0.8333, 0.0674], ["N", 0.0, 0.0, 0.0674], ["N", 0.1667, 0.3333, 0.0674], ["N", 0.3333, 0.6667, 0.0674], ["N", 0.3333, 0.1667, 0.0674], ["N", 0.5, 0.5, 0.0674], ["N", 0.6667, 0.8333, 0.0674], ["N", 0.5, 0.0, 0.0674], ["N", 0.6667, 0.3333, 0.0674], ["N", 0.8333, 0.6667, 0.0674], ["N", 0.8333, 0.1667, 0.0674], ["Ga", 0.0, 0.5, 0.1082], ["Ga", 0.1667, 0.8333, 0.1082], ["Ga", 0.0, 0.0, 0.1082], ["Ga", 0.1667, 0.3333, 0.1082], ["Ga", 0.3333, 0.6667, 0.1082], ["Ga", 0.3333, 0.1667, 0.1082], ["Ga", 0.5, 0.5, 0.1082], ["Ga", 0.6667, 0.8333, 0.1082], ["Ga", 0.5, 0.0, 0.1082], ["Ga", 0.6667, 0.3333, 0.1082], ["Ga", 0.8333, 0.6667, 0.1082], ["Ga", 0.8333, 0.1667, 0.1082], ["N", 0.1667, 0.6667, 0.1216], ["N", 0.3333, 1.0, 0.1216], ["N", 0.1667, 0.1667, 0.1216], ["N", 0.3333, 0.5, 0.1216], ["N", 0.5, 0.8333, 0.1216], ["N", 0.5, 0.3333, 0.1216], ["N", 0.6667, 0.6667, 0.1216], ["N", 0.8333, 1.0, 0.1216], ["N", 0.6667, 0.1667, 0.1216], ["N", 0.8333, 0.5, 0.1216], ["N", 0.0, 0.8333, 0.1216], ["N", 1.0, 0.3333, 0.1216], ["Ga", 0.1667, 0.6667, 0.1623], ["Ga", 0.3333, 1.0, 0.1623], ["Ga", 0.1667, 0.1667, 0.1623], ["Ga", 0.3333, 0.5, 0.1623], ["Ga", 0.5, 0.8333, 0.1623], ["Ga", 0.5, 0.3333, 0.1623], ["Ga", 0.6667, 0.6667, 0.1623], ["Ga", 0.8333, 1.0, 0.1623], ["Ga", 0.6667, 0.1667, 0.1623], ["Ga", 0.8333, 0.5, 0.1623], ["Ga", 0.0, 0.8333, 0.1623], ["Ga", 1.0, 0.3333, 0.1623], ["N", 0.0, 0.5, 0.1757], ["N", 0.1667, 0.8333, 0.1757], ["N", 0.0, 0.0, 0.1757], ["N", 0.1667, 0.3333, 0.1757], ["N", 0.3333, 0.6667, 0.1757], ["N", 0.3333, 0.1667, 0.1757], ["N", 0.5, 0.5, 0.1757], ["N", 0.6667, 0.8333, 0.1757], ["N", 0.5, 0.0, 0.1757], ["N", 0.6667, 0.3333, 0.1757], ["N", 0.8333, 0.6667, 0.1757], ["N", 0.8333, 0.1667, 0.1757], ["Ga", 0.0, 0.5, 0.2164], ["Ga", 0.1667, 0.8333, 0.2164], ["Ga", 0.0, 0.0, 0.2164], ["Ga", 0.1667, 0.3333, 0.2164], ["Ga", 0.3333, 0.6667, 0.2164], ["Ga", 0.3333, 0.1667, 0.2164], ["Ga", 0.5, 0.5, 0.2164], ["Ga", 0.6667, 0.8333, 0.2164], ["Ga", 0.5, 0.0, 0.2164], ["Ga", 0.6667, 0.3333, 0.2164], ["Ga", 0.8333, 0.6667, 0.2164], ["Ga", 0.8333, 0.1667, 0.2164], ["N", 0.1667, 0.6667, 0.2298], ["N", 0.3333, 1.0, 0.2298], ["N", 0.1667, 0.1667, 0.2298], ["N", 0.3333, 0.5, 0.2298], ["N", 0.5, 0.8333, 0.2298], ["N", 0.5, 0.3333, 0.2298], ["N", 0.6667, 0.6667, 0.2298], ["N", 0.8333, 1.0, 0.2298], ["N", 0.6667, 0.1667, 0.2298], ["N", 0.8333, 0.5, 0.2298], ["N", 0.0, 0.8333, 0.2298], ["N", 1.0, 0.3333, 0.2298], ["H", 0.3333, 1.0, 0.251], ["H", 0.1667, 0.1667, 0.251], ["H", 0.3333, 0.5, 0.251], ["H", 0.5, 0.8333, 0.251], ["H", 0.6667, 0.6667, 0.251], ["H", 0.6667, 0.1667, 0.251], ["H", 0.8333, 0.5, 0.251], ["H", 0.0, 0.8333, 0.251], ["H", 1.0, 0.3333, 0.251], ["N", 0.2795, 0.3105, 0.8672], ["Y", 0.592, 0.723, 0.7106], ["Y", 0.8368, 0.2287, 0.7072], ["N", 0.0652, 0.8613, 0.7294], ["O", 0.6077, 0.4505, 0.9119], ["Y", 0.8787, 0.6361, 0.7151], ["O", 0.3593, 0.9527, 0.7627], ["N", 0.4063, 0.5443, 0.7297], ["O", 0.0581, 0.3594, 0.8032], ["O", 0.4595, 0.1384, 0.9061], ["Y", 0.3373, 0.8338, 0.6493], ["O", 0.3175, 0.9457, 0.6861], ["Y", 0.1795, 0.7926, 0.8225], ["O", 0.7011, 0.3628, 0.6245], ["O", 0.6985, 0.8592, 0.9599], ["O", 0.0219, 0.3462, 0.7327], ["N", 0.0044, 0.4983, 0.9569], ["O", 0.3844, 0.6953, 0.621], ["Y", 0.8527, 0.7911, 0.8681], ["N", 0.5565, 0.2696, 0.794], ["N", 0.9113, 0.6171, 0.6698], ["O", 0.9197, 0.725, 0.9076], ["O", 0.0244, 0.7814, 0.8514], ["O", 0.6844, 0.1667, 0.8518], ["N", 0.1658, 0.0482, 0.9054], ["Y", 0.6467, 0.3541, 0.7522], ["O", 0.1929, 0.639, 0.8533], ["Y", 0.0027, 0.842, 0.6492], ["O", 0.4801, 0.4701, 0.9614], ["Y", 0.6978, 0.1808, 0.6431], ["Y", 0.5433, 0.6675, 0.9379], ["Y", 0.3853, 0.6901, 0.7657], ["Sc", 0.1673, 0.796, 0.7563], ["O", 0.8171, 0.9158, 0.8372], ["N", 0.0445, 0.0173, 0.683], ["O", 0.3454, 0.0095, 0.8288], ["O", 0.1819, 0.3517, 0.6224], ["O", 0.3969, 0.5749, 0.9015], ["Sc", 0.0969, 0.1978, 0.8899], ["O", 0.9495, 0.3359, 0.6676], ["O", 0.8389, 0.4686, 0.8478], ["O", 0.5032, 0.4724, 0.6217], ["Y", 0.7201, 0.01, 0.7601], ["O", 0.5319, 0.3276, 0.8589], ["Sc", 0.0291, 0.5464, 0.6542], ["Y", 0.8374, 0.5482, 0.9395], ["O", 0.0402, 0.0238, 0.6224], ["O", 0.2281, 0.7516, 0.9082], ["O", 0.6803, 0.3456, 0.9603], ["Y", 0.6774, 0.2982, 0.8861], ["Y", 0.5584, 0.0494, 0.816], ["O", 0.7818, 0.7563, 0.7305], ["O", 0.686, 0.1849, 0.742], ["Y", 0.028, 0.4742, 0.7675], ["Y", 0.6059, 0.7445, 0.8195], ["Y", 0.8913, 0.3118, 0.8328], ["O", 0.0886, 0.3282, 0.9186], ["O", 0.8854, 0.4422, 0.9048], ["Y", 0.2807, 0.958, 0.9294], ["Y", 0.2039, 0.5611, 0.9327], ["O", 0.7306, 0.6563, 0.7997], ["O", 0.79, 0.1378, 0.8002], ["Sc", 0.9391, 0.9566, 0.7234], ["O", 0.5285, 0.86, 0.7319], ["N", 0.1401, 0.77, 0.6267], ["N", 0.1626, 0.9911, 0.9712], ["O", 0.2243, 0.6132, 0.6692], ["O", 0.2674, 0.3555, 0.6809], ["O", 0.5598, 0.8689, 0.7892], ["O", 0.6348, 0.1278, 0.6844], ["O", 0.9733, 0.1983, 0.8555], ["Y", 0.9613, 0.9109, 0.9328], ["O", 0.6392, 0.4639, 0.7075], ["Y", 0.3897, 0.7441, 0.8789], ["Y", 0.3276, 0.1335, 0.8671], ["O", 0.1967, 0.1896, 0.8053], ["Y", 0.735, 0.0151, 0.8736], ["Sc", 0.8831, 0.7584, 0.7734], ["O", 0.8099, 0.0295, 0.7164], ["Y", 0.6839, 0.531, 0.6518], ["N", 0.3849, 0.195, 0.7309], ["Sc", 0.4796, 0.4636, 0.8804], ["Y", 0.3311, 0.1263, 0.7815], ["Y", 0.4809, 0.0289, 0.7199], ["Sc", 0.424, 0.3818, 0.711], ["O", 0.4641, 0.0304, 0.9617], ["O", 0.8148, 0.7032, 0.6227], ["O", 0.409, 0.5688, 0.8033], ["Y", 0.9647, 0.0841, 0.8094], ["O", 0.7466, 0.1592, 0.9086], ["Y", 0.0504, 0.1876, 0.6523], ["N", 0.8726, 0.5473, 0.7579], ["O", 0.8536, 0.1463, 0.6229], ["O", 0.6258, 0.6188, 0.856], ["Y", 0.6615, 0.4564, 0.8236], ["Sc", 0.2114, 0.0256, 0.705], ["Y", 0.2031, 0.4905, 0.7084], ["O", 0.5065, 0.0106, 0.6236], ["O", 0.8944, 0.9646, 0.7695], ["Y", 0.4866, 0.2936, 0.9426], ["O", 0.5646, 0.6278, 0.6702], ["N", 0.3795, 0.6821, 0.9592], ["Y", 0.0249, 0.6274, 0.8793], ["O", 0.859, 0.7223, 0.9635], ["O", 0.5376, 0.873, 0.847], ["O", 0.832, 0.1568, 0.9622], ["O", 0.5754, 0.8647, 0.906], ["O", 0.0779, 0.8488, 0.7891], ["Sc", 0.9106, 0.3047, 0.933], ["Y", 0.2461, 0.3884, 0.8243], ["Y", 0.3652, 0.5206, 0.6464], ["O", 0.1939, 0.6699, 0.7885], ["O", 0.1916, 0.6399, 0.7366], ["O", 0.8793, 0.9647, 0.8968], ["Y", 0.6318, 0.0043, 0.9415]]}, "structure_after_r2scan": {"lattice_angstrom": [[9.567, 5.524, 0.0], [-9.567, 5.524, 0.0], [0.0, 0.0, 47.999]], "sites_fractional": [["Ga", 0.0027, 0.5033, 0.5782], ["Ga", 0.1584, 0.8201, 0.5892], ["Ga", 0.0061, 0.0013, 0.586], ["Ga", 0.1698, 0.3379, 0.5852], ["Ga", 0.3402, 0.6694, 0.5848], ["Ga", 0.3328, 0.1649, 0.5785], ["Ga", 0.4981, 0.495, 0.5853], ["Ga", 0.6673, 0.8318, 0.5789], ["Ga", 0.5001, 0.0011, 0.586], ["Ga", 0.6714, 0.3382, 0.5868], ["Ga", 0.8327, 0.6747, 0.5867], ["Ga", 0.8368, 0.1617, 0.5859], ["N", 0.1727, 0.6666, 0.5704], ["N", 0.3281, 0.9936, 0.5725], ["N", 0.1687, 0.1709, 0.5707], ["N", 0.3362, 0.5012, 0.5708], ["N", 0.5042, 0.8392, 0.5704], ["N", 0.5036, 0.3305, 0.5709], ["N", 0.6629, 0.6628, 0.5706], ["N", 0.8376, 0.9974, 0.5709], ["N", 0.6706, 0.1694, 0.5727], ["N", 0.835, 0.5066, 0.5719], ["N", 0.0021, 0.8335, 0.5718], ["N", 0.999, 0.3323, 0.5712], ["Ga", 0.1691, 0.6687, 0.53], ["Ga", 0.332, 0.997, 0.5309], ["Ga", 0.1656, 0.1672, 0.5301], ["Ga", 0.3339, 0.5003, 0.5308], ["Ga", 0.4997, 0.8343, 0.5299], ["Ga", 0.5018, 0.3342, 0.5302], ["Ga", 0.6663, 0.665, 0.5301], ["Ga", 0.8352, 0.0007, 0.5302], ["Ga", 0.6673, 0.1672, 0.5317], ["Ga", 0.832, 0.5012, 0.5306], ["Ga", 0.0007, 0.8333, 0.5316], ["Ga", 0.9999, 0.332, 0.5302], ["N", 0.0, 0.5, 0.5171], ["N", 0.1667, 0.8333, 0.5171], ["N", 0.0, 0.0, 0.5171], ["N", 0.1667, 0.3333, 0.5171], ["N", 0.3333, 0.6667, 0.5171], ["N", 0.3333, 0.1667, 0.5171], ["N", 0.5, 0.5, 0.5171], ["N", 0.6667, 0.8333, 0.5171], ["N", 0.5, 0.0, 0.5171], ["N", 0.6667, 0.3333, 0.5171], ["N", 0.8333, 0.6667, 0.5171], ["N", 0.8333, 0.1667, 0.5171], ["Ga", 0.0, 0.5, 0.4763], ["Ga", 0.1667, 0.8333, 0.4763], ["Ga", 0.0, 0.0, 0.4763], ["Ga", 0.1667, 0.3333, 0.4763], ["Ga", 0.3333, 0.6667, 0.4763], ["Ga", 0.3333, 0.1667, 0.4763], ["Ga", 0.5, 0.5, 0.4763], ["Ga", 0.6667, 0.8333, 0.4763], ["Ga", 0.5, 0.0, 0.4763], ["Ga", 0.6667, 0.3333, 0.4763], ["Ga", 0.8333, 0.6667, 0.4763], ["Ga", 0.8333, 0.1667, 0.4763], ["N", 0.1667, 0.6667, 0.463], ["N", 0.3333, 1.0, 0.463], ["N", 0.1667, 0.1667, 0.463], ["N", 0.3333, 0.5, 0.463], ["N", 0.5, 0.8333, 0.463], ["N", 0.5, 0.3333, 0.463], ["N", 0.6667, 0.6667, 0.463], ["N", 0.8333, 1.0, 0.463], ["N", 0.6667, 0.1667, 0.463], ["N", 0.8333, 0.5, 0.463], ["N", 0.0, 0.8333, 0.463], ["N", 1.0, 0.3333, 0.463], ["Ga", 0.1667, 0.6667, 0.4222], ["Ga", 0.3333, 1.0, 0.4222], ["Ga", 0.1667, 0.1667, 0.4222], ["Ga", 0.3333, 0.5, 0.4222], ["Ga", 0.5, 0.8333, 0.4222], ["Ga", 0.5, 0.3333, 0.4222], ["Ga", 0.6667, 0.6667, 0.4222], ["Ga", 0.8333, 1.0, 0.4222], ["Ga", 0.6667, 0.1667, 0.4222], ["Ga", 0.8333, 0.5, 0.4222], ["Ga", 0.0, 0.8333, 0.4222], ["Ga", 1.0, 0.3333, 0.4222], ["N", 0.0, 0.5, 0.4089], ["N", 0.1667, 0.8333, 0.4089], ["N", 0.0, 0.0, 0.4089], ["N", 0.1667, 0.3333, 0.4089], ["N", 0.3333, 0.6667, 0.4089], ["N", 0.3333, 0.1667, 0.4089], ["N", 0.5, 0.5, 0.4089], ["N", 0.6667, 0.8333, 0.4089], ["N", 0.5, 0.0, 0.4089], ["N", 0.6667, 0.3333, 0.4089], ["N", 0.8333, 0.6667, 0.4089], ["N", 0.8333, 0.1667, 0.4089], ["Ga", 0.0, 0.5, 0.3681], ["Ga", 0.1667, 0.8333, 0.3681], ["Ga", 0.0, 0.0, 0.3681], ["Ga", 0.1667, 0.3333, 0.3681], ["Ga", 0.3333, 0.6667, 0.3681], ["Ga", 0.3333, 0.1667, 0.3681], ["Ga", 0.5, 0.5, 0.3681], ["Ga", 0.6667, 0.8333, 0.3681], ["Ga", 0.5, 0.0, 0.3681], ["Ga", 0.6667, 0.3333, 0.3681], ["Ga", 0.8333, 0.6667, 0.3681], ["Ga", 0.8333, 0.1667, 0.3681], ["N", 0.1667, 0.6667, 0.3548], ["N", 0.3333, 1.0, 0.3548], ["N", 0.1667, 0.1667, 0.3548], ["N", 0.3333, 0.5, 0.3548], ["N", 0.5, 0.8333, 0.3548], ["N", 0.5, 0.3333, 0.3548], ["N", 0.6667, 0.6667, 0.3548], ["N", 0.8333, 1.0, 0.3548], ["N", 0.6667, 0.1667, 0.3548], ["N", 0.8333, 0.5, 0.3548], ["N", 0.0, 0.8333, 0.3548], ["N", 1.0, 0.3333, 0.3548], ["H", 0.3333, 1.0, 0.3335], ["H", 0.1667, 0.1667, 0.3335], ["H", 0.3333, 0.5, 0.3335], ["H", 0.5, 0.8333, 0.3335], ["H", 0.6667, 0.6667, 0.3335], ["H", 0.6667, 0.1667, 0.3335], ["H", 0.8333, 0.5, 0.3335], ["H", 0.0, 0.8333, 0.3335], ["H", 1.0, 0.3333, 0.3335], ["Ga", 0.0001, 0.505, 0.9956], ["Ga", 0.1621, 0.8455, 1.0], ["Ga", 0.0137, 0.9956, 0.0001], ["Ga", 0.165, 0.3384, 0.0077], ["Ga", 0.3375, 0.6741, 0.9966], ["Ga", 0.3105, 0.1419, 0.0001], ["Ga", 0.4917, 0.4921, 0.9998], ["Ga", 0.6701, 0.8352, 0.9982], ["Ga", 0.4919, 0.0028, 0.9998], ["Ga", 0.6664, 0.3312, 0.9993], ["Ga", 0.8315, 0.672, 0.001], ["Ga", 0.8333, 0.1637, 0.9998], ["N", 0.1672, 0.6737, 0.0109], ["N", 0.3315, 0.9964, 0.0162], ["N", 0.1642, 0.1711, 0.0147], ["N", 0.3326, 0.5041, 0.014], ["N", 0.505, 0.8406, 0.0123], ["N", 0.4893, 0.32, 0.0115], ["N", 0.6586, 0.6627, 0.0128], ["N", 0.8419, 0.9988, 0.0121], ["N", 0.6662, 0.1656, 0.0129], ["N", 0.8309, 0.5011, 0.0124], ["N", 0.995, 0.8291, 0.0164], ["N", 0.9963, 0.3359, 0.0131], ["Ga", 0.1669, 0.6681, 0.0522], ["Ga", 0.3335, 0.999, 0.0554], ["Ga", 0.1664, 0.1659, 0.0554], ["Ga", 0.3355, 0.5032, 0.0546], ["Ga", 0.5008, 0.8346, 0.0529], ["Ga", 0.4986, 0.3308, 0.053], ["Ga", 0.666, 0.6669, 0.0535], ["Ga", 0.8345, 0.9992, 0.0531], ["Ga", 0.6658, 0.1662, 0.0535], ["Ga", 0.8337, 0.5005, 0.0531], ["Ga", 0.9997, 0.8324, 0.0555], ["Ga", 0.9972, 0.3342, 0.0543], ["N", 0.0, 0.5, 0.0674], ["N", 0.1667, 0.8333, 0.0674], ["N", 0.0, 0.0, 0.0674], ["N", 0.1667, 0.3333, 0.0674], ["N", 0.3333, 0.6667, 0.0674], ["N", 0.3333, 0.1667, 0.0674], ["N", 0.5, 0.5, 0.0674], ["N", 0.6667, 0.8333, 0.0674], ["N", 0.5, 0.0, 0.0674], ["N", 0.6667, 0.3333, 0.0674], ["N", 0.8333, 0.6667, 0.0674], ["N", 0.8333, 0.1667, 0.0674], ["Ga", 0.0, 0.5, 0.1082], ["Ga", 0.1667, 0.8333, 0.1082], ["Ga", 0.0, 0.0, 0.1082], ["Ga", 0.1667, 0.3333, 0.1082], ["Ga", 0.3333, 0.6667, 0.1082], ["Ga", 0.3333, 0.1667, 0.1082], ["Ga", 0.5, 0.5, 0.1082], ["Ga", 0.6667, 0.8333, 0.1082], ["Ga", 0.5, 0.0, 0.1082], ["Ga", 0.6667, 0.3333, 0.1082], ["Ga", 0.8333, 0.6667, 0.1082], ["Ga", 0.8333, 0.1667, 0.1082], ["N", 0.1667, 0.6667, 0.1216], ["N", 0.3333, 1.0, 0.1216], ["N", 0.1667, 0.1667, 0.1216], ["N", 0.3333, 0.5, 0.1216], ["N", 0.5, 0.8333, 0.1216], ["N", 0.5, 0.3333, 0.1216], ["N", 0.6667, 0.6667, 0.1216], ["N", 0.8333, 1.0, 0.1216], ["N", 0.6667, 0.1667, 0.1216], ["N", 0.8333, 0.5, 0.1216], ["N", 0.0, 0.8333, 0.1216], ["N", 1.0, 0.3333, 0.1216], ["Ga", 0.1667, 0.6667, 0.1623], ["Ga", 0.3333, 1.0, 0.1623], ["Ga", 0.1667, 0.1667, 0.1623], ["Ga", 0.3333, 0.5, 0.1623], ["Ga", 0.5, 0.8333, 0.1623], ["Ga", 0.5, 0.3333, 0.1623], ["Ga", 0.6667, 0.6667, 0.1623], ["Ga", 0.8333, 1.0, 0.1623], ["Ga", 0.6667, 0.1667, 0.1623], ["Ga", 0.8333, 0.5, 0.1623], ["Ga", 0.0, 0.8333, 0.1623], ["Ga", 1.0, 0.3333, 0.1623], ["N", 0.0, 0.5, 0.1757], ["N", 0.1667, 0.8333, 0.1757], ["N", 0.0, 0.0, 0.1757], ["N", 0.1667, 0.3333, 0.1757], ["N", 0.3333, 0.6667, 0.1757], ["N", 0.3333, 0.1667, 0.1757], ["N", 0.5, 0.5, 0.1757], ["N", 0.6667, 0.8333, 0.1757], ["N", 0.5, 0.0, 0.1757], ["N", 0.6667, 0.3333, 0.1757], ["N", 0.8333, 0.6667, 0.1757], ["N", 0.8333, 0.1667, 0.1757], ["Ga", 0.0, 0.5, 0.2164], ["Ga", 0.1667, 0.8333, 0.2164], ["Ga", 0.0, 0.0, 0.2164], ["Ga", 0.1667, 0.3333, 0.2164], ["Ga", 0.3333, 0.6667, 0.2164], ["Ga", 0.3333, 0.1667, 0.2164], ["Ga", 0.5, 0.5, 0.2164], ["Ga", 0.6667, 0.8333, 0.2164], ["Ga", 0.5, 0.0, 0.2164], ["Ga", 0.6667, 0.3333, 0.2164], ["Ga", 0.8333, 0.6667, 0.2164], ["Ga", 0.8333, 0.1667, 0.2164], ["N", 0.1667, 0.6667, 0.2298], ["N", 0.3333, 1.0, 0.2298], ["N", 0.1667, 0.1667, 0.2298], ["N", 0.3333, 0.5, 0.2298], ["N", 0.5, 0.8333, 0.2298], ["N", 0.5, 0.3333, 0.2298], ["N", 0.6667, 0.6667, 0.2298], ["N", 0.8333, 1.0, 0.2298], ["N", 0.6667, 0.1667, 0.2298], ["N", 0.8333, 0.5, 0.2298], ["N", 0.0, 0.8333, 0.2298], ["N", 1.0, 0.3333, 0.2298], ["H", 0.3333, 1.0, 0.251], ["H", 0.1667, 0.1667, 0.251], ["H", 0.3333, 0.5, 0.251], ["H", 0.5, 0.8333, 0.251], ["H", 0.6667, 0.6667, 0.251], ["H", 0.6667, 0.1667, 0.251], ["H", 0.8333, 0.5, 0.251], ["H", 0.0, 0.8333, 0.251], ["H", 1.0, 0.3333, 0.251], ["N", 0.2617, 0.3018, 0.8667], ["Y", 0.5739, 0.7177, 0.7106], ["Y", 0.8162, 0.2122, 0.707], ["N", 0.0461, 0.854, 0.7297], ["O", 0.5907, 0.4456, 0.9117], ["Y", 0.862, 0.6266, 0.7151], ["O", 0.3377, 0.9444, 0.762], ["N", 0.3888, 0.5337, 0.7295], ["O", 0.0368, 0.3473, 0.8022], ["O", 0.4477, 0.1339, 0.906], ["Y", 0.3264, 0.8281, 0.6498], ["O", 0.2941, 0.9378, 0.6852], ["Y", 0.1605, 0.783, 0.822], ["O", 0.6977, 0.3617, 0.6247], ["O", 0.6866, 0.85, 0.9597], ["O", 0.0014, 0.3341, 0.7319], ["N", 0.9926, 0.4927, 0.9569], ["O", 0.3804, 0.6947, 0.6213], ["Y", 0.8344, 0.7823, 0.8672], ["N", 0.5375, 0.2617, 0.7934], ["N", 0.9006, 0.6128, 0.6696], ["O", 0.8988, 0.7157, 0.907], ["O", 0.009, 0.7744, 0.8516], ["O", 0.6661, 0.1576, 0.8514], ["N", 0.1548, 0.0436, 0.9058], ["Y", 0.6251, 0.3427, 0.7514], ["O", 0.176, 0.6323, 0.8532], ["Y", 0.9941, 0.837, 0.6497], ["O", 0.4731, 0.4652, 0.962], ["Y", 0.6882, 0.1752, 0.6434], ["Y", 0.5293, 0.6588, 0.9369], ["Y", 0.3634, 0.6779, 0.7658], ["Sc", 0.1468, 0.7859, 0.7563], ["O", 0.7985, 0.9083, 0.8371], ["N", 0.0266, 0.0115, 0.6834], ["O", 0.3265, 0.9995, 0.8291], ["O", 0.1682, 0.3516, 0.6224], ["O", 0.3791, 0.5657, 0.9017], ["Sc", 0.0795, 0.189, 0.8893], ["O", 0.9306, 0.3268, 0.6677], ["O", 0.8189, 0.4582, 0.8481], ["O", 0.4913, 0.4644, 0.6221], ["Y", 0.696, 0.9982, 0.7603], ["O", 0.5154, 0.3211, 0.8587], ["Sc", 0.014, 0.5374, 0.6543], ["Y", 0.8229, 0.5423, 0.9392], ["O", 0.0413, 0.023, 0.6228], ["O", 0.2131, 0.7449, 0.9079], ["O", 0.6668, 0.3415, 0.9605], ["Y", 0.6638, 0.2922, 0.8851], ["Y", 0.5372, 0.0387, 0.8158], ["O", 0.7614, 0.7425, 0.7301], ["O", 0.6646, 0.173, 0.741], ["Y", 0.0074, 0.4638, 0.7666], ["Y", 0.5869, 0.7367, 0.8193], ["Y", 0.8712, 0.3014, 0.8318], ["O", 0.0736, 0.3199, 0.9186], ["O", 0.8702, 0.4359, 0.9052], ["Y", 0.2707, 0.9528, 0.9285], ["Y", 0.1908, 0.5542, 0.9319], ["O", 0.7114, 0.6479, 0.8003], ["O", 0.7685, 0.1247, 0.8], ["Sc", 0.9167, 0.9441, 0.7239], ["O", 0.5032, 0.8475, 0.732], ["N", 0.1286, 0.7602, 0.6263], ["N", 0.1614, 0.9908, 0.9716], ["O", 0.2116, 0.6057, 0.6688], ["O", 0.2506, 0.3472, 0.68], ["O", 0.5351, 0.8574, 0.7892], ["O", 0.6151, 0.1083, 0.6835], ["O", 0.9551, 0.1911, 0.8547], ["Y", 0.9506, 0.9046, 0.9314], ["O", 0.6235, 0.4536, 0.7052], ["Y", 0.3734, 0.735, 0.8783], ["Y", 0.3121, 0.1263, 0.8664], ["O", 0.1763, 0.1779, 0.8047], ["Y", 0.7196, 0.0073, 0.8728], ["Sc", 0.8603, 0.7443, 0.7731], ["O", 0.7821, 0.0105, 0.7167], ["Y", 0.6723, 0.5273, 0.6527], ["N", 0.3689, 0.1903, 0.7305], ["Sc", 0.4621, 0.4553, 0.8796], ["Y", 0.3129, 0.1201, 0.7804], ["Y", 0.4595, 0.0174, 0.7194], ["Sc", 0.4089, 0.3747, 0.7097], ["O", 0.457, 0.0216, 0.9618], ["O", 0.8049, 0.7036, 0.6229], ["O", 0.3886, 0.5599, 0.8037], ["Y", 0.9456, 0.0747, 0.8085], ["O", 0.7334, 0.153, 0.9081], ["Y", 0.0409, 0.1815, 0.6529], ["N", 0.8503, 0.536, 0.7577], ["O", 0.8415, 0.1365, 0.6231], ["O", 0.6066, 0.6134, 0.856], ["Y", 0.6423, 0.4475, 0.8231], ["Sc", 0.1917, 0.0184, 0.7054], ["Y", 0.1846, 0.4796, 0.7083], ["O", 0.4947, 0.0075, 0.6237], ["O", 0.8705, 0.9513, 0.7692], ["Y", 0.4732, 0.2885, 0.9415], ["O", 0.5505, 0.6231, 0.6701], ["N", 0.3646, 0.6695, 0.959], ["Y", 0.0083, 0.6201, 0.879], ["O", 0.8583, 0.7202, 0.9639], ["O", 0.5209, 0.8657, 0.8469], ["O", 0.8204, 0.1515, 0.9621], ["O", 0.5613, 0.8543, 0.9057], ["O", 0.0532, 0.832, 0.7891], ["Sc", 0.8965, 0.299, 0.9324], ["Y", 0.2241, 0.3768, 0.8236], ["Y", 0.3522, 0.5156, 0.6468], ["O", 0.1719, 0.6574, 0.788], ["O", 0.1681, 0.6269, 0.7361], ["O", 0.8669, 0.9601, 0.8964], ["Y", 0.6224, 0.9966, 0.9405]]}, "definitions": "The barrier for holes is the channel's valence edge less the insulator's, and that for electrons is the insulator's conduction edge less the channel's. By our own rule, the glass's valence edge passes over one filled level for every 20 anions, which in oxides usually puts it 0.2 to 0.7 eV under the highest, and with nitrogen can put it further. Its conduction edge passes over up to as many empty levels that are spread over fewer than ten atoms.", "run_times": ["r²SCAN and HSE06 on the channel's crystal (4 atoms): 11 s on 16 vCPUs (Intel Xeon).", "melt, quench and vibrations of the glass with PET-MAD, 6 runs (104 atoms): 1,548 to 1,673 s each on 4 vCPUs (AMD EPYC).", "r²SCAN relaxation of the glass in the DFT code, 6 runs (104 atoms): 219 to 1,127 s each on 16 vCPUs (Intel Xeon).", "levels of the glass in the DFT code, once with HSE06 and twice with dielectric-dependent PBE0, 6 runs (104 atoms): 398 to 725 s each on 16 vCPUs (Intel Xeon).", "melt and quench of the insulator on the channel with PET-MAD, 10 runs (283 atoms): 1,204 to 2,532 s each on 16 vCPUs (AMD EPYC).", "r²SCAN relaxation of the stack in the DFT code, 10 runs (373 atoms): 457 to 1,214 s each on 16 vCPUs (Intel Xeon)."]}